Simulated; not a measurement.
{"formula": "Cu2CdSiSe4", "space_group": "Pmn2_1", "property": "point defect", "of": {"defect": "Cu on Si's site"}, "method": {"name": "HSE06 supercell at one k-point, with the atoms held where r²SCAN left them after a search in PBEsol, and corrected for its size", "program": "VASP 6.6.1, with our DFT code for the band gap and the permittivities, and pydefect 0.10.1 for the correction", "known_error": "This sort of defect wasn't checked systematically, but donors' levels deeper than 0.1 eV were 0.3 eV from measured ones on average, and anion vacancies' 0.5 eV."}, "notes": ["Charges from +3 to −3 were calculated, in a supercell of 48 atoms whose images lie 9.5 Å apart. There, at one mean-value k-point, away from Γ, VASP relaxed 19 defect structures with PBEsol, and then, with r²SCAN, the best at each charge that the defect held. A relaxation stops, often at its first step in the second functional, once it is predicted to gain under 4 meV more in the first or 8 meV in the second, and that gain is counted. One that runs out of steps may have up to 50 meV left. The size correction (after Kumagai and Oba) uses a static permittivity of 10.0 to 11.0 by axis.", "Where Cu has a partly filled d or f shell, its levels are less sure, since its structures and spins are r²SCAN's, and a hybrid too can misplace such a shell.", "Each charge's spin was chosen in PBEsol, at a k-point that splits degenerate levels, so a higher one may be the true one. Only the nearest neighbours are listed, so longer bonds may be left out.", "The remaining notes are on the crystal's structure and ground state.", "r²SCAN puts Cu's and Ag's filled d levels too high, so such a compound's gap is typically 0.6 to 1.1 eV too narrow, and can close."], "caution": "Some of these results are doubtful; see the notes after them.", "values": {"host_band_gap_eV": 1.57, "stable_charges": [0, -1, -2], "further_charges_may_be_stable": true, "transition_levels": [{"charges": "0/-1", "above_valence_band_eV": 0.38, "below_conduction_band_eV": 1.19}, {"charges": "-1/-2", "above_valence_band_eV": 0.95, "below_conduction_band_eV": 0.62}]}, "structure": {"cell": {"a": 8.016, "b": 6.809, "c": 6.569}, "sites": [["Cu", "4b", 0.2521, 0.1755, 0], ["Cd", "2a", 0, 0.6514, 0.0052], ["Si", "2a", 0, 0.3218, 0.5073], ["Se", "2a", 0, 0.2924, 0.1576], ["Se", "2a", 0, 0.6474, 0.6003], ["Se", "4b", 0.2277, 0.1572, 0.635]], "relaxed_in": "r²SCAN", "starting_structure": "a calculated one from the Materials Project"}, "ground_state": {"method": "r²SCAN", "program": "our DFT code", "energy_above_hull_meV_per_atom": 0, "magnetic_order": "none"}, "notes_on_the_results": {"notes": ["VASP then ran HSE06 on five of the defect's structures and on the perfect cell, with the atoms held. Those are the states that were stable in r²SCAN or might become so, and the hybrid hasn't tested any other charge. The valence-band top is the perfect cell's highest level, moved by r²SCAN's step from its k-point to the true top, and the gap of 1.6 eV is HSE06's by our DFT code.", "As the Fermi level rises through the gap, the defect's charge goes from 0 to −1, then −2. (0/−1) lies 0.38 eV above the valence-band top and 1.19 eV below the conduction-band bottom. (−1/−2) lies 0.95 eV above the valence-band top and 0.62 eV below the conduction-band bottom. No positive state was found to be stable in the gap (though the crossing (+1/0) lies only 0.02 eV inside the valence band).", "Counting from the valence-band top, the study from r²SCAN's energies, in the same gap, has (0/−1) at 0.80 eV; (−1/−2) at 1.30 eV. Not all of that study's levels are settled.", "At a charge of −2, with one unpaired electron and 52% of the atoms' spin on one Cu and one Se, it has 4 Se at 2.35 to 2.39 Å, where Si had 4 Se at 2.30 Å. At a charge of −1, with two unpaired electrons and 51% of the atoms' spin on one Cu and three Se, it has 4 Se at 2.35 to 2.38 Å, where Si had 4 Se at 2.30 Å. At a charge of 0, with one unpaired electron and 52% of the atoms' spin on two Cu and two Se, it has 4 Se at 2.33 to 2.37 Å, where Si had 4 Se at 2.30 Å.", "The closed shell at a charge of −3 didn't come out stable, but may be, since in r²SCAN the size correction and the valence-band top's move to HSE06's come to over two thirds of its level's height."]}, "run_times": {"this_property": ["Our DFT code, r²SCAN single point (16 atoms, 36 k-points): 22 s on 4 vCPUs (AMD EPYC).", "Our DFT code, HSE06 single point with band energies (16 atoms, 54 k-points, bands at 1 k-point): 3.5 min on 16 vCPUs (AMD EPYC).", "Our DFT code, r²SCAN single point with band energies (16 atoms, 54 k-points, bands at 4 k-points): 33 s on 4 vCPUs (AMD EPYC).", "Our DFT code, r²SCAN DFPT Γ-point phonons, permittivity and Born charges with their ground state (16 atoms, 120 k-points, further k-points of its own for the field's response): 5.0 min on 16 vCPUs (AMD EPYC).", "pydefect, finite-size charge corrections, 26 runs: 2 to 3 s each on 4 vCPUs, summing to 55 s.", "Its runs, timed or not, include those on the perfect crystal, and the semilocal search for the defect's structures."]}}